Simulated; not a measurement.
{"formula": "CdZnSe2", "space_group": "Pmn2_1", "property": "surface energy and band edges", "of": {"face": "(1 0 0)", "termination": "CdZnSe2, with CdZnSe2 at 2.06 Å beneath it as cut"}, "method": {"name": "r²SCAN+rVV10 on a slab, with HSE06 for the band edges that are marked so", "program": "dft", "known_error": "In our tests on ten faces, ionisation energies were on average 0.4 eV off in HSE06 and 0.8 in r²SCAN, and up to 1.1 and 1.7 too low (MgO), and seven faces' affinities 0.3 and 0.4 eV off on average, and up to 0.9 and 1.2; the surface energy is untested."}, "notes": ["The cut breaks 4.1 Cd–Se (2.62 Å) and 4.1 Zn–Se (2.48 Å) bonds per nm², for the two new faces together.", "The slab is bare and stoichiometric. A learned potential (PET-OMat) chose its cut and starting positions, from which r²SCAN+rVV10 relaxed it, with its middle held. A reconstruction may have been missed.", "The remaining notes are on the crystal's structure and ground state.", "The gap in r²SCAN+rVV10 is typically 20 to 30% too narrow, by our tests."], "structure": {"cell": {"a": 4.119, "b": 7.26, "c": 6.751}, "sites": [["Cd", "2a", 0, 0.0935, 0], ["Zn", "2a", 0, 0.4228, 0.4973], ["Se", "2a", 0, 0.1042, 0.6106], ["Se", "2a", 0, 0.4351, 0.1325]], "relaxed_in": "r²SCAN+rVV10", "starting_structure": "a calculated one from the Alexandria database", "slab": {"atoms": 40, "thickness_A": 20.6, "surface_cell": {"a": 6.75, "b": 7.26, "gamma": 90.0}}}, "values": {"surface_energy_J_per_m2": 0.43, "ionisation_energy_eV": 5.81, "electron_affinity_eV": 4.49, "ionisation_energy_hse06_eV": 6.11, "electron_affinity_hse06_eV": 4.26, "gap_at_face_eV": 1.32, "tensile_surface_stress_averaged_over_directions_N_per_m": 0.4, "outer_atoms_move_out_from_slab_middle_A": {"Cd": -0.37, "Zn": -0.6, "Se": {"least": -0.01, "greatest": 0.35}}}, "ground_state": {"method": "r²SCAN+rVV10", "program": "dft", "energy_above_hull_meV_per_atom": 17, "magnetic_order": "none"}, "notes_on_the_results": {"notes": ["The remaining notes are on the crystal's structure and ground state.", "Another structure of this formula, one built by analogy in space group I-42d, lies 13 meV per atom below the crystal."]}, "run_times": {"this_property": ["The learned potential PET-OMat, first guess at the structure, which DFT may not use (8 atoms): 14 s on 4 vCPUs (AMD EPYC).", "The learned potential PET-OMat, screening and relaxations of candidate slabs, 3 runs (at most 128 atoms): from 24 s (1 face) to 2.6 min (13 faces) on 16 vCPUs (Intel Xeon), summing to 3.8 min.", "r²SCAN+rVV10 relaxation in a fixed cell, 6 runs (cell with vacuum): from 16 s (16 atoms, 12 k-points, 4 steps) to 49 s (40 atoms, 6 k-points, 6 steps) on 16 vCPUs (AMD EPYC), summing to 3.2 min.", "r²SCAN+rVV10 single point, 9 runs: from 13 s (8 atoms, 54 k-points) to 57 s (24 atoms, 9 k-points, cell with vacuum) on 4 vCPUs (AMD EPYC), summing to 4.4 min.", "r²SCAN+rVV10 single point, 4 runs (cell with vacuum): from 18 s (24 atoms, 15 k-points) to 25 s (40 atoms, 9 k-points) on 16 vCPUs (AMD EPYC), summing to 88 s.", "r²SCAN+rVV10 single point with band energies, 3 runs (cell with vacuum): from 49 s to 73 s (both of those: 40 atoms, 9 k-points, bands at 16 k-points) on 16 vCPUs (AMD EPYC), summing to 2.9 min.", "r²SCAN+rVV10 single point with band energies, 2 runs (8 atoms, bands at 1 k-point): 11 s (45 k-points) and 19 s (108 k-points) on 4 vCPUs (AMD EPYC).", "HSE06 single point (8 atoms, 108 k-points): 34 s on 16 vCPUs (AMD EPYC).", "HSE06 single point, 3 runs (cell with vacuum): from 2.7 min (16 atoms, 6 k-points) to 11 min (24 atoms, 4 k-points) on 16 vCPUs (AMD EPYC), summing to 21 min.", "Together these used 9.1 vCPU-hours.", "These runs were for 3 cuts of its faces together."]}}